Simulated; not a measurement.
{"property": "adsorption energy", "adsorbate": "AcOH", "adsorbate_name": "acetic acid", "adsorbate_formula": "C2H4O2", "surface": "bare Cu(111)", "series": ["Adsorption of the carboxylic acids, RCOOH, on bare Cu(111), changing the group R", "Adsorption of AcOH on the close-packed faces of bare metals, changing the metal", "Adsorption of AcOH on bare Cu, changing the face", "Adsorption of AcOH on the metals, nitrides and oxides that meet in selective deposition, changing the surface"], "definition": "The energy of the slab with one adsorbate, less those of the relaxed clean slab and the free adsorbate, so that a negative one means binding. It has no zero-point, thermal or spin–orbit term.", "method": "Plane-wave PAW DFT, with a dipole correction and Gaussian smearing of 0.2 eV, extrapolated to none. r²SCAN+rVV10 relaxed the slabs at a cutoff of 570 eV with a shifted 2×2 mesh, and their energies are single points with a shifted 4×4 mesh. rev-vdW-DF2 and vdW-DF2 each relaxed the lowest structure and its references again, with no search of its own (so a looser form may be lower in it) and with the slab scaled to its own lattice, at 510 eV (570 for vdW-DF2). The free adsorbate is in a box, at Γ with 0.01 eV of smearing. The DFT code's cutoffs are the middle of a smooth edge, and its single points have its search for lower electronic states. The slab's runs have no spin.", "slab": "The slab was cut from the bulk crystal, with 4 atomic layers. The lowest 2 are held at the bulk's places. Its cell has 64 Cu, and one adsorbate on one side, which is 1.14 per nm².", "search": "The learned potential PET-MAD with D3 and another learned potential proposed poses from 240 starts and 48 further moves. DFT took a few steps in 10 trials, and went on to relax 2. The search was for the whole molecule, and didn't look for its reactions, whose products may lie much lower. Starts were put in contact, so a barrier may lie between the gas and a structure here.", "known_errors": "Against 16 measured energies of NH₃ and small organic molecules on Cu, Ag, Au and Pt, r²SCAN+rVV10 failed our check. It missed them by 0.22 eV on average (31% of their mean), always binding too strongly, and changes between like cases by 0.22 eV (42%). The other methods' errors in the energies were 11% in rev-vdW-DF2, 34% in vdW-DF2 and 55% in RPBE (4 cases). Against the RPA on its own structures, on Cu, Ru, Mo and TiN, r²SCAN+rVV10 bound molecules more strongly by 0.42 eV on average (44%, in 38 cases), and atoms and radicals by 0.45 eV (12%, in 17). rev-vdW-DF2 did so by 21% and 13%. In 70 random cases, two searches that were at least as thorough as this one differed by over 0.05 eV in five (by up to 1.2 eV, or about 50%), and in a sixth only one of them found a minimum with the molecule whole. So a lower structure is missed in a few per cent or more. In 25 cases, 1.3 to 2 times the area moved the energy by 0.02 eV on average (1%), and 0.19 at most. On ten metallic faces two more held layers moved CO's and O's energies by 0.06 eV on average (2%), and by 0.13 at most.", "adsorption_energy_eV": {"r²SCAN+rVV10": -0.67, "rev-vdW-DF2": -0.49, "vdW-DF2": -0.34}, "agreement": "The 3 functionals agree on the sign. They span 0.33 eV, or 49% of r²SCAN+rVV10's value.", "log10_of_the_desorption_rate_per_s": {"about": "Only an estimate, which takes the binding energy for the barrier. Its prefactor of 1e16 per second is assumed, and could be off by two or three powers of ten. Each 0.1 eV of error in the energy is about another, and r²SCAN+rVV10 mostly binds too strongly, so the true rate is probably higher, and may lie outside the range. A reaction may come first.", "150 °C": {"r²SCAN+rVV10": 8, "range_over_the_functionals": [8, 12]}, "300 °C": {"r²SCAN+rVV10": 10, "range_over_the_functionals": [10, 13]}}, "in_r²SCAN+rVV10": {"geometry": {"about": "A bond here is a distance within 0.4 Å of the sum of two covalent radii, or 0.3 Å with H.", "binding": "1 of its O is bonded to 1 Cu of the surface.", "bonds_to_the_surface": {"adsorbate O (which had bonds to 1 C) to surface Cu": {"ang": [2.07], "bond_index_ICOBI": [0.13]}}, "height_of_its_lowest_O_over_the_outermost_Cu_ang": 2.18, "its_most_changed_bonds_free_and_adsorbed_ang": {"C–O": [[1.356, 1.318], [1.203, 1.228]], "O–H": [[0.968, 0.995]], "C–C": [[1.496, 1.492]]}, "largest_move_in_the_slab_but_for_H_ang": {"Cu": 0.13}, "shortest_distance_to_its_periodic_images_ang": 7.85}, "parts_of_the_energy_eV": {"straining_the_slab": 0.05, "straining_the_adsorbate": 0.08, "joining_the_two_in_those_shapes": -0.8}, "rVV10's_term_within_the_whole_eV": -0.25, "bader_charges_e": {"net_on_the_adsorbate's_atoms": -0.04, "at_its_closest_bonds_before_and_after": {"adsorbate O (which had bonds to 1 C)": [-1.23, -1.25], "surface Cu": [-0.03, 0.19]}}, "dipole_of_the_free_adsorbate_debye": 1.77, "work_function_clean_and_covered_eV": [4.93, 3.84], "d_band_centre_of_the_clean_site_from_the_fermi_level_eV": {"Cu": -2.61}, "structure": {"about": "In Å, from the slab's nearest atom, with z along the outward normal.", "cell_ang": [[10.07, 0.0, 0.0], [-5.035, 8.721, 0.0], [0.0, 0.0, 27.0]], "adsorbate": ["C -0.12 0.12 4.41", "C -0.47 -0.20 3.00", "O 0.23 0.17 2.05", "O -1.59 -0.88 2.87", "H -0.78 0.93 4.75", "H 0.91 0.44 4.48", "H -0.31 -0.74 5.05", "H -1.78 -1.03 1.91"], "nearest_atoms_of_the_slab": ["Cu 0.00 0.00 0.00", "Cu -1.27 -2.19 -0.15", "Cu -2.53 0.00 -0.15", "Cu -3.77 -2.17 -0.12", "Cu 1.28 2.21 -0.14", "Cu 2.55 0.00 -0.14", "Cu -1.26 2.21 -0.14", "Cu 1.28 -2.19 -0.14", "Cu -2.51 -4.35 -0.12", "Cu -5.02 0.01 -0.12"]}}, "as_the_other_functionals_relaxed_it": {"rev-vdW-DF2": {"lattice_longer_by_percent": 1.3, "bond_from_its_O_to_Cu_ang": 2.12}, "vdW-DF2": {"lattice_longer_by_percent": 5.4, "bond_from_its_O_to_Cu_ang": 2.33}}, "orbital_levels_from_the_vacuum_eV": {"about": "An empty level within 1.2 eV of the vacuum is left out.", "r²SCAN+rVV10": {"free_adsorbate": {"highest_filled": -6.82}}}, "runs_below": "They are those on the slab with its adsorbate, and any that ran out of memory. The references' had like inputs, and are left out with their warnings. The first steps were stopped after six on purpose, which the DFT code can call a failure.", "run_times": ["relaxations with a learned potential, and not DFT (72 atoms): 34 s on one shared H100.", "search for poses with the learned potential PET-MAD-S 1.6.0 and D3 (72 atoms): 1,420 s on 16 vCPUs (AMD EPYC).", "r²SCAN+rVV10 first steps from several poses in the DFT code, 3 runs (72 atoms): 326 to 586 s each on 8 vCPUs (AMD EPYC).", "r²SCAN+rVV10 relaxation, 2 runs (72 atoms): 236 to 553 s each on 8 vCPUs (AMD EPYC).", "r²SCAN+rVV10 single point (72 atoms): 362 s on 16 vCPUs (AMD EPYC).", "rev-vdW-DF2 relaxation (72 atoms): 269 s on 8 vCPUs (AMD EPYC).", "rev-vdW-DF2 single point (72 atoms): 49 s on 16 vCPUs (AMD EPYC).", "vdW-DF2 relaxation (72 atoms): 562 s on 8 vCPUs (AMD EPYC).", "vdW-DF2 single point (72 atoms): 94 s on 16 vCPUs (AMD EPYC)."]}